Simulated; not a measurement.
{"material": "amorphous Si₀.₆Ca₀.₄O₁.₁₆N₀.₂₉ on SiGe", "family": "amorphous insulators on silicon, germanium and other cubic channels", "design": {"channel": "SiGe", "host": "Si", "guest": "Ca", "share": 0.4, "nitrogen": 0.2}, "what": "one cell of amorphous Si₀.₆Ca₀.₄O₁.₁₆N₀.₂₉", "formula": "Ca19N14O56Si29", "method": "Quenched from the melt with the learned potential PET-MAD, which also gave the vibrations, and relaxed with its cell in r²SCAN (our DFT code). The gap with vibrations is from one snapshot, so its difference from the gap at rest is noisy. A gap is at Γ. It passes over one filled level for every 20 anions, and up to as many empty ones that are spread over fewer than ten atoms. The optical permittivity is from r²SCAN in VASP.", "check_against_measurements": {"summary": "This method failed its check, against internal photoemission from one group on 12 channels and photoemission from seven groups on silicon. Between channels, a change in the insulator's conduction edge over the channel's valence edge was 0.68 eV off (root mean square), where 0.5 was allowed and predicting no change gives 0.70. A change of insulator was 0.69 eV off for electrons, against 0.64, and 0.87 for holes, against 0.92. Without silica, both were about twice as far off as predicting no change. Against internal photoemission, the conduction edges of insulators other than silica lay 0.5 eV too low on silicon, on average, and 0.5 eV too high on germanium. Barriers for holes were 0.7 eV too high on average, and Al₂O₃'s and HfO₂'s on silicon 0.9 to 2.3 eV too high. Nine of the alloy channels weren't compared, SiGe among them. The channel's gap, which the barrier for electrons subtracts, is unchecked, as are the density, the permittivity and the bonds.", "properties": {}}, "caveats": ["By our own rule, a cell is partly crystallised if its cations' strongest Bragg peak is over half a perfect crystal's. Glassy ones have 0.15 to 0.4 of it, and some lie between.", "The hybrid's gaps of these glasses can miss those of real films by about 2 eV either way. Silica's is 9.9 eV against a measured 8.9 (Afanas'ev and Stesmans, 2000)."], "quench_ps": 13.8, "partly_crystallised": false, "density_g_cm3": 2.661, "optical_permittivity_zz": 2.766, "gap_ev": {"r2scan": 4.058, "hse06": 4.889, "dielectric_dependent_pbe0": 6.586, "dielectric_dependent_pbe0_with_vibrations": 6.559}, "cations": {"Ca": {"anions_around": 6.105, "median_bond_angstrom": 2.449}, "Si": {"anions_around": 4.0, "median_bond_angstrom": 1.656}}, "largest_force_left_ev_angstrom": 0.068, "structure_from_learned_potential": {"lattice_angstrom": [[11.938, 0.0, 0.0], [0.0, 11.938, 0.0], [0.0, 0.0, 11.938]], "sites_fractional": [["O", 0.2304, 0.5571, 0.1587], ["Si", 0.0215, 0.053, 0.8657], ["O", 0.6319, 0.3502, 0.3406], ["O", 0.5249, 0.3574, 0.7468], ["O", 0.8803, 0.7474, 0.6895], ["N", 0.3332, 0.1752, 0.0886], ["Ca", 0.1733, 0.5409, 0.5032], ["Ca", 0.942, 0.8317, 0.8422], ["Si", 0.4078, 0.1588, 0.5539], ["O", 0.9857, 0.2339, 0.122], ["O", 0.765, 0.496, 0.6033], ["Si", 0.7858, 0.716, 0.0095], ["Si", 0.8142, 0.9839, 0.0251], ["O", 0.6313, 0.4187, 0.1338], ["Ca", 0.1655, 0.2721, 0.022], ["Ca", 0.8448, 0.1914, 0.6767], ["Ca", 0.6298, 0.3651, 0.9259], ["Ca", 0.0937, 0.8824, 0.0777], ["Ca", 0.3602, 0.46, 0.8095], ["O", 0.9294, 0.4778, 0.7417], ["O", 0.4966, 0.0309, 0.0102], ["O", 0.0805, 0.8271, 0.6348], ["Ca", 0.0613, 0.246, 0.3204], ["O", 0.2773, 0.1547, 0.521], ["Ca", 0.7649, 0.6805, 0.5622], ["O", 0.0933, 0.0819, 0.4325], ["O", 0.0952, 0.6214, 0.3313], ["Si", 0.9845, 0.6925, 0.3848], ["Si", 0.6001, 0.1152, 0.9812], ["O", 0.7646, 0.3392, 0.7729], ["N", 0.6548, 0.7085, 0.9529], ["O", 0.5343, 0.525, 0.3072], ["Si", 0.7829, 0.1742, 0.4341], ["O", 0.779, 0.6312, 0.1231], ["Si", 0.6112, 0.6198, 0.8508], ["Ca", 0.5758, 0.5943, 0.1027], ["O", 0.3799, 0.8429, 0.8349], ["O", 0.304, 0.9492, 0.6571], ["N", 0.2782, 0.9446, 0.4279], ["O", 0.2568, 0.1622, 0.3097], ["Si", 0.5433, 0.7632, 0.4693], ["Si", 0.1308, 0.6394, 0.1984], ["N", 0.4431, 0.8086, 0.5623], ["O", 0.2503, 0.3455, 0.196], ["O", 0.7872, 0.2872, 0.5089], ["N", 0.8338, 0.8466, 0.0236], ["N", 0.0685, 0.373, 0.4774], ["O", 0.3242, 0.0609, 0.8325], ["O", 0.6361, 0.1792, 0.6572], ["Ca", 0.6283, 0.37, 0.5734], ["Si", 0.001, 0.7187, 0.6311], ["O", 0.6989, 0.0186, 0.9543], ["O", 0.9826, 0.8212, 0.3608], ["O", 0.4838, 0.7301, 0.3476], ["O", 0.4165, 0.1871, 0.6842], ["O", 0.334, 0.5627, 0.4132], ["N", 0.4621, 0.2756, 0.263], ["Si", 0.0155, 0.6245, 0.9787], ["Si", 0.2269, 0.0758, 0.4142], ["Si", 0.2185, 0.0222, 0.9096], ["Si", 0.3002, 0.4503, 0.1159], ["O", 0.0785, 0.6347, 0.7184], ["Si", 0.7961, 0.4631, 0.7326], ["N", 0.9748, 0.6421, 0.5156], ["O", 0.5625, 0.6892, 0.7389], ["Ca", 0.3268, 0.8405, 0.27], ["O", 0.412, 0.9805, 0.202], ["O", 0.0382, 0.0308, 0.1952], ["O", 0.8855, 0.6505, 0.9362], ["O", 0.1273, 0.1403, 0.8998], ["O", 0.5608, 0.1844, 0.8686], ["O", 0.4587, 0.0338, 0.5248], ["O", 0.7181, 0.5437, 0.8117], ["Si", 0.555, 0.2399, 0.3648], ["O", 0.8729, 0.4415, 0.2277], ["Ca", 0.6394, 0.999, 0.5831], ["Si", 0.3905, 0.96, 0.7682], ["Si", 0.9577, 0.1024, 0.116], ["Si", 0.5352, 0.4034, 0.2312], ["N", 0.0083, 0.6068, 0.1232], ["O", 0.4845, 0.2494, 0.4844], ["Ca", 0.558, 0.8734, 0.9047], ["Si", 0.0595, 0.5056, 0.767], ["O", 0.9379, 0.0457, 0.7602], ["Ca", 0.9397, 0.9932, 0.3553], ["O", 0.3528, 0.6206, 0.6921], ["Ca", 0.0991, 0.0194, 0.6316], ["O", 0.6504, 0.1437, 0.3865], ["N", 0.1495, 0.4192, 0.7015], ["O", 0.0396, 0.2142, 0.6514], ["Ca", 0.8895, 0.4461, 0.444], ["Si", 0.3328, 0.2307, 0.2141], ["O", 0.6602, 0.8246, 0.4819], ["Ca", 0.7779, 0.284, 0.1823], ["O", 0.2809, 0.4221, 0.9861], ["N", 0.5353, 0.6226, 0.5226], ["Si", 0.3645, 0.9261, 0.5356], ["O", 0.0858, 0.7336, 0.9437], ["O", 0.8126, 0.066, 0.5107], ["Si", 0.538, 0.221, 0.7399], ["O", 0.8694, 0.1894, 0.3314], ["Si", 0.8838, 0.5708, 0.1954], ["O", 0.0645, 0.5171, 0.9054], ["O", 0.5223, 0.9778, 0.7457], ["O", 0.8233, 0.0587, 0.1443], ["Si", 0.0883, 0.3297, 0.6073], ["N", 0.2619, 0.9689, 0.0298], ["Si", 0.3724, 0.0385, 0.0879], ["Ca", 0.2084, 0.7735, 0.7858], ["O", 0.1783, 0.763, 0.187], ["O", 0.5208, 0.5361, 0.9084], ["O", 0.6536, 0.2119, 0.0535], ["Si", 0.4596, 0.594, 0.3966], ["O", 0.8769, 0.6302, 0.3206], ["N", 0.9401, 0.0458, 0.9822], ["N", 0.1147, 0.9444, 0.8468], ["O", 0.4311, 0.4643, 0.1455], ["Si", 0.4607, 0.6801, 0.6411]]}, "structure_after_r2scan": {"lattice_angstrom": [[11.494, 0.153, 0.012], [0.153, 12.257, 0.356], [0.012, 0.356, 11.83]], "sites_fractional": [["O", 0.2293, 0.5518, 0.1532], ["Si", 0.0383, 0.0433, 0.8721], ["O", 0.6169, 0.36, 0.3555], ["O", 0.513, 0.3552, 0.7376], ["O", 0.8693, 0.7473, 0.693], ["N", 0.3334, 0.1773, 0.0869], ["Ca", 0.1748, 0.5476, 0.5113], ["Ca", 0.9457, 0.8366, 0.8329], ["Si", 0.3968, 0.1542, 0.5608], ["O", 0.9828, 0.2217, 0.1151], ["O", 0.7561, 0.4933, 0.604], ["Si", 0.7787, 0.7153, 0.0033], ["Si", 0.8184, 0.9806, 0.0264], ["O", 0.6375, 0.4199, 0.1355], ["Ca", 0.1633, 0.2693, 0.0101], ["Ca", 0.8432, 0.1895, 0.6872], ["Ca", 0.6188, 0.368, 0.9244], ["Ca", 0.0974, 0.8741, 0.0771], ["Ca", 0.3524, 0.4618, 0.7987], ["O", 0.9289, 0.4753, 0.7399], ["O", 0.5143, 0.0354, 0.0331], ["O", 0.0699, 0.8315, 0.6486], ["Ca", 0.0577, 0.2639, 0.3253], ["O", 0.2611, 0.1469, 0.5296], ["Ca", 0.7515, 0.6792, 0.5697], ["O", 0.0774, 0.0917, 0.4328], ["O", 0.092, 0.6186, 0.3328], ["Si", 0.9781, 0.6948, 0.3795], ["Si", 0.608, 0.1243, 0.986], ["O", 0.7627, 0.3352, 0.7777], ["N", 0.6477, 0.704, 0.9405], ["O", 0.5264, 0.5349, 0.2867], ["Si", 0.7876, 0.1786, 0.439], ["O", 0.7721, 0.6309, 0.1212], ["Si", 0.6061, 0.6189, 0.8419], ["Ca", 0.5627, 0.592, 0.0903], ["O", 0.3975, 0.8231, 0.8443], ["O", 0.3088, 0.9346, 0.6652], ["N", 0.2648, 0.9508, 0.4334], ["O", 0.2515, 0.17, 0.3129], ["Si", 0.543, 0.7698, 0.4474], ["Si", 0.1342, 0.6362, 0.1999], ["N", 0.4421, 0.8085, 0.5465], ["O", 0.2397, 0.3425, 0.1871], ["O", 0.7937, 0.2868, 0.5107], ["N", 0.8116, 0.8472, 0.013], ["N", 0.0716, 0.3819, 0.486], ["O", 0.351, 0.0355, 0.8427], ["O", 0.6324, 0.1793, 0.6606], ["Ca", 0.623, 0.3693, 0.5669], ["Si", 0.9953, 0.7226, 0.6343], ["O", 0.7119, 0.0375, 0.9468], ["O", 0.977, 0.8182, 0.3368], ["O", 0.479, 0.7395, 0.3268], ["O", 0.406, 0.1815, 0.6905], ["O", 0.3308, 0.5719, 0.4065], ["N", 0.4611, 0.2784, 0.2595], ["Si", 0.017, 0.6252, 0.9785], ["Si", 0.216, 0.0808, 0.4155], ["Si", 0.2406, 0.0081, 0.9237], ["Si", 0.2926, 0.4461, 0.1061], ["O", 0.0789, 0.6334, 0.7185], ["Si", 0.7914, 0.4575, 0.7347], ["N", 0.9721, 0.6556, 0.5171], ["O", 0.5706, 0.6772, 0.7157], ["Ca", 0.314, 0.8644, 0.264], ["O", 0.4195, 0.0059, 0.2315], ["O", 0.0529, 0.0208, 0.1992], ["O", 0.8852, 0.6588, 0.9317], ["O", 0.1461, 0.1259, 0.9054], ["O", 0.5503, 0.1885, 0.8738], ["O", 0.4535, 0.0347, 0.5293], ["O", 0.7168, 0.5344, 0.8186], ["Si", 0.5466, 0.245, 0.3713], ["O", 0.8806, 0.4436, 0.2349], ["Ca", 0.644, 0.9977, 0.5772], ["Si", 0.4062, 0.937, 0.7714], ["Si", 0.9653, 0.0914, 0.119], ["Si", 0.533, 0.4065, 0.2298], ["N", 0.0066, 0.6122, 0.1247], ["O", 0.467, 0.248, 0.4871], ["Ca", 0.5816, 0.8847, 0.9245], ["Si", 0.0593, 0.5068, 0.7715], ["O", 0.9512, 0.04, 0.7653], ["Ca", 0.9357, 0.9898, 0.3536], ["O", 0.3485, 0.6233, 0.6751], ["Ca", 0.0986, 0.0238, 0.6296], ["O", 0.6491, 0.1524, 0.398], ["N", 0.1546, 0.421, 0.7106], ["O", 0.0425, 0.2223, 0.6672], ["Ca", 0.886, 0.4523, 0.4481], ["Si", 0.331, 0.2317, 0.2106], ["O", 0.6623, 0.8292, 0.4632], ["Ca", 0.7892, 0.2923, 0.1737], ["O", 0.2728, 0.423, 0.9762], ["N", 0.5389, 0.6299, 0.5026], ["Si", 0.3615, 0.9267, 0.5357], ["O", 0.0943, 0.7277, 0.9411], ["O", 0.8211, 0.0694, 0.5182], ["Si", 0.5297, 0.222, 0.7409], ["O", 0.8681, 0.192, 0.3279], ["Si", 0.8811, 0.5721, 0.1984], ["O", 0.0587, 0.5169, 0.9105], ["O", 0.5411, 0.9572, 0.7427], ["O", 0.8286, 0.0408, 0.1501], ["Si", 0.0901, 0.3363, 0.6188], ["N", 0.2825, 0.9618, 0.0531], ["Si", 0.384, 0.0463, 0.105], ["Ca", 0.2186, 0.7676, 0.7862], ["O", 0.1892, 0.7534, 0.1858], ["O", 0.5089, 0.539, 0.8988], ["O", 0.6628, 0.2189, 0.0514], ["Si", 0.4585, 0.6046, 0.3798], ["O", 0.869, 0.6277, 0.3225], ["N", 0.9518, 0.0346, 0.9882], ["N", 0.1333, 0.9348, 0.8634], ["O", 0.4289, 0.4549, 0.1322], ["Si", 0.4616, 0.6789, 0.6217]]}, "run_times": ["r²SCAN and HSE06 on the channel's crystal in our DFT code (8 atoms): 40 s on 16 vCPUs (AMD EPYC).", "melt, quench and vibrations of the glass with PET-MAD, 6 runs (118 atoms): 1,782 to 1,885 s each on 4 vCPUs (AMD EPYC).", "r²SCAN relaxation of the glass in our DFT code, 6 runs (118 atoms): 143 to 249 s each on 16 vCPUs (AMD EPYC, Intel Xeon).", "levels of the glass in our DFT code, once with HSE06 and twice with dielectric-dependent PBE0, 6 runs (118 atoms): 214 to 504 s each on 16 vCPUs (AMD EPYC, Intel Xeon).", "melt and quench of the insulator on the channel with PET-MAD, 10 runs (238 atoms): 566 to 3,839 s each on 16 vCPUs (AMD EPYC, Intel Xeon).", "r²SCAN relaxation of the stack in our DFT code, 10 runs (238 atoms): 177 to 350 s each on 16 vCPUs (AMD EPYC, Intel Xeon)."]}